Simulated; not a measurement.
{"formula": "V2Rh3Si", "space_group": "Cmmm", "property": "relaxed structure and formation energy", "method": {"name": "r²SCAN", "program": "dft", "known_error": "On magnetic metals in our tests, it missed measured formation enthalpies by 0.08 eV per atom and volumes by 2% on average. Its competing phases and elements may have used any of our builds. Put on one zero, their energies agreed within 0.13 meV per atom in nine of ten, but about one magnetic run in fifty ended in another state."}, "notes": ["A learned potential took the relaxation's first steps, and DFT finished it. No distortion of lower symmetry was looked for, except any that an order of spins or orbitals brings, so the crystal may be unstable against one.", "The hull is built from a list of measured and predicted phases of these elements, in the same method. Most of those were relaxed by a learned potential and then loosely by DFT, which in a few left the potential's cell as it was.", "In our tests the cohesive energies of 22 transition metals missed by 0.4 eV per atom on average, and a compound carries its elements' errors in proportion.", "The states at the Fermi level are averaged over about 0.1 eV.", "A label such as V1 counts that element's sites, in the structure's order.", "The formation energy is relative to bcc V, fcc Rh and diamond Si.", "Our list of phases has no other structure of this formula, so none was compared.", "r²SCAN can give a metal moments that are too large, or that the real one lacks, and can choose the wrong order."], "caution": "Some of these results are doubtful; see the notes after them.", "values": {"formation_energy_eV_per_atom": -0.585, "energy_above_hull_meV_per_atom": 54, "cohesive_energy_eV_per_atom": 5.64, "band_gap_eV": 0.0, "states_at_fermi_level_per_eV_per_atom": 0.45, "unenhanced_sommerfeld_coefficient_mJ_per_K2_per_mol_of_atoms": 1.07, "density_g_per_cm3": 9.1, "volume_Å3_per_atom": 13.35, "magnetic_order": "ferrimagnetic", "kind_of_order_is_decided_in_this_method": true, "net_moment_μB_per_formula_unit": 0.58, "dimensions_of_bonding": 3, "is_polar": false, "nearest_neighbours_Å": {"Rh–Si": 2.49, "V–Rh": 2.53}, "neighbours": {"V1": "8 Rh (4 at 2.65 and 4 at 2.78 Å) and 4 V at 2.83 Å [cuboctahedron]", "V2": "8 Rh (4 at 2.53 and 4 at 2.56 Å) and 4 Si at 2.73 Å [cuboctahedron]", "V3": "8 Rh (2 at 2.69, 2 at 2.71 and 4 at 2.74 Å) and 4 V (2 at 2.71 and 2 at 2.83 Å) [cuboctahedron]", "Rh1": "2 Si at 2.51 Å, 6 V (2 at 2.56, 2 at 2.65 and 2 at 2.71 Å) and 4 Rh at 2.82 Å [cuboctahedron]", "Rh2": "3 Si (2 at 2.49 and 1 at 2.54 Å), 5 V at 2.53 to 2.78 Å and 5 Rh (2 at 2.74, 2 at 2.82 and 1 at 3.04 Å)", "Si": "8 Rh (4 at 2.49, 2 at 2.51 and 2 at 2.54 Å), 2 V at 2.73 Å and 2 Si at 2.92 Å [distorted cuboctahedron]"}, "lowest_mixture_of_other_formulas": [{"formula": "V5Rh6Si", "space_group": "Immm", "share_of_atoms": 0.714, "formation_energy_eV_per_atom": -0.566, "structure_is_by_analogy": true}, {"formula": "Rh3Si2", "space_group": "P-3m1", "share_of_atoms": 0.179, "formation_energy_eV_per_atom": -0.858, "structure_is_from": "the Materials Project"}, {"formula": "VRhSi", "space_group": "Pnma", "share_of_atoms": 0.107, "formation_energy_eV_per_atom": -0.763, "structure_is_by_analogy": true}], "energy_above_that_mixture_meV_per_atom": 54}, "structure": {"cell": {"a": 3.924, "b": 11.885, "c": 6.868}, "sites": [["V", "2a", 0, 0, 0], ["V", "2d", 0, 0, 0.5], ["V", "4i", 0, 0.3284, 0], ["Rh", "4l", 0, 0.5, 0.2596], ["Rh", "8n", 0, 0.1697, 0.2786], ["Si", "4j", 0, 0.3408, 0.5]], "relaxed_in": "r²SCAN", "before_relaxation": {"source": "a calculated one from the Alexandria database", "space_group": "Cmmm", "cell": {"a": 3.922, "b": 11.866, "c": 6.977}, "sites": [["V", "2a", 0, 0, 0], ["V", "2d", 0, 0, 0.5], ["V", "4i", 0, 0.3319, 0], ["Rh", "4l", 0, 0.5, 0.2567], ["Rh", "8n", 0, 0.1686, 0.2751], ["Si", "4j", 0, 0.3409, 0.5]]}}, "notes_on_the_results": {"notes": ["In its magnetic order, a distortion shifts atoms by up to 0.02 Å, which is averaged out in the structure that is given."]}, "run_times": {"relaxation_and_ground_state": ["The learned potential PET-OMat, first guess at the structure, which DFT may not use (12 atoms): 9 s on 4 vCPUs (AMD EPYC).", "r²SCAN single point, 3 runs (12 atoms): from 13 s (300 k-points, light settings) to 20 s (72 k-points, spin-polarised) on 4 vCPUs (AMD EPYC), summing to 49 s.", "r²SCAN single point, 40 runs (spin-polarised): from 7 s (12 atoms, 300 k-points, light settings) to 2.7 min (48 atoms, 192 k-points) on 16 vCPUs (AMD EPYC), summing to 21 min.", "r²SCAN relaxation, 3 runs (12 atoms, 240 k-points, spin-polarised): from 66 s (4 steps) to 2.3 min (8 steps) on 16 vCPUs (AMD EPYC), summing to 5.1 min.", "r²SCAN relaxation, 8 runs (spin-polarised): from 40 s (12 atoms, 768 k-points, 6 steps) to 3.2 min (24 atoms, 120 k-points, 9 steps) on 16 vCPUs (AMD EPYC), summing to 13 min.", "r²SCAN single point (12 atoms, 300 k-points, spin-polarised, light settings): 51 s on 16 vCPUs (AMD EPYC).", "r²SCAN single point with band energies (12 atoms, 768 k-points, bands at 244 k-points, spin-polarised): 72 s on 16 vCPUs (AMD EPYC).", "Together these used 11 vCPU-hours."]}}